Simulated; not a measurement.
{"formula": "Ca2NiZn", "space_group": "P2_1/m", "property": "plasma frequency and Fermi velocity", "method": {"name": "r²SCAN", "program": "The DFT code and BoltzTraP2 26.3.1", "known_error": "In our tests on 28 metals, its plasma frequencies missed the measured ones by 13% in the median and were mostly too high, most of all in the magnets Fe and FeSn, at 1.7 and 2.6 times the measured."}, "notes": ["BoltzTraP2 interpolated the bands from 2227 irreducible k-points. The sums over the Fermi surface are at 300 K, without spin–orbit coupling. The plasma frequency is Drude's, unscreened. All electrons are taken to have one mean free path λ, which isn't calculated. Correlations that make electrons heavier are left out."], "values": {"plasma_frequency_eV": 4.28, "rms_fermi_velocity_1e5_m_per_s": 5.46, "resistivity_times_mean_free_path_1e-16_ohm_m2": 15.7, "lowest_plasma_frequency_eV": 3.08, "highest_plasma_frequency_eV": 5.51, "resistivity_times_mean_free_path_along_best_axis_1e-16_ohm_m2": 10.1, "resistivity_times_mean_free_path_along_worst_axis_1e-16_ohm_m2": 25.3}, "structure": {"cell": {"a": 5.825, "b": 4.16, "c": 8.319, "beta": 109.05}, "sites": [["Ca", "2e", 0.2013, 0.25, 0.4229], ["Ca", "2e", 0.7243, 0.25, 0.9347], ["Ni", "2e", 0.1778, 0.25, 0.7759], ["Zn", "2e", 0.6573, 0.25, 0.2785]], "relaxed_in": "r²SCAN", "starting_structure": "a calculated one from the Alexandria database"}, "ground_state": {"method": "r²SCAN", "program": "dft", "energy_above_hull_meV_per_atom": 17, "magnetic_order": "none"}, "notes_on_the_results": {"notes": ["The plasma frequency is 5.51 eV along b, 3.88 at 3° from [101] and 3.08 at 18° from [10−1], with a root mean square of 4.28. On their own k-mesh, these sums have 0.56 states per eV and atom at the Fermi level.", "The resistivity times λ is 10.1 × 10⁻¹⁶ Ω m² along b, 18.8 at 7° from [101] and 25.3 at 14° from [10−1], with a harmonic mean of 15.7."]}, "run_times": {"this_property": ["r²SCAN single point with band energies, 8 runs (8 atoms, 240 k-points): from 12 s (bands at 112 k-points) to 27 s (bands at 1,113 k-points) on 16 vCPUs (AMD EPYC), summing to 2.5 min.", "BoltzTraP2, band interpolation and Boltzmann transport, 4 runs (8 atoms, 6 bands): from 4 s (112 irreducible k-points) to 23 s (2,227 irreducible k-points) on 4 vCPUs (Intel Xeon), summing to 37 s.", "Together these used 43 vCPU-minutes."]}}